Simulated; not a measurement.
{"formula": "Na2SrMnBr8", "space_group": "P2/m", "property": "orbital make-up of the electronic states", "method": {"name": "r²SCAN+U+rVV10 (U = 1.7 eV on Mn), with Löwdin's projections of the states", "program": "our DFT code", "known_error": "In our tests on eleven compounds of Cr to Ni, VASP's U, which acts on other orbitals than our DFT code's, gave the d states 1 to 9 points more of the valence edge, in one made the lowest empty state another band's, and moved the d states' centre up by up to 0.4 eV and the anion's p down by up to 0.6 in the five where those were compared, while another choice of orbitals often changes a share by 10 to 60% of itself."}, "notes": ["Our DFT code projects the states on free atoms' orbitals, made orthogonal by Löwdin's method, and our own script averages over energy, so counts and shares are approximate.", "A shell's centre is the mean energy of the middle 80% of its filled states, over all its element's atoms, and its marks are the means around their 10% and 90% points. Its count includes its share of the bonds, so a formally empty shell has one too.", "Energies are from the valence-band top, and states are counted down to −12 eV, or −17 for Br 4p. A shell may have gaps between its marks, so its centre is a mean and needn't be a level. Weight in a distant band can pull a mark far out, and the centre too.", "The U lowers the filled states of the shell that it acts on and raises the empty ones, so these figures depend on its size.", "The shares of the highest filled and the lowest empty state are means over any states that are degenerate with them. Those within 0.3 eV can differ, since a flatter band nearby can outweigh that state.", "The rest of the states lies in shells that aren't named, such as most elements' outer s, or in no orbital, as between the atoms. Most metals' empty p shells aren't projected on, so their neighbours' counts and shares take in part of that weight.", "The empty d shell of Sr is projected on for the shares, and not for the counts.", "The d shell of Sr is wide enough to take in part of the neighbours' states, so its weight in the filled states can be too high.", "These states are calculated without spin–orbit coupling, which would split Br 4p.", "The remaining notes are on the crystal's structure and ground state.", "In our tests on five chlorides and bromides, the gap in r²SCAN with a U was up to 1.5 eV too narrow.", "r²SCAN+U+rVV10 can choose the wrong magnetic order, or give one to a crystal that really has none."], "caution": "The crystal's structure or ground state is in some doubt; see the notes after the results.", "structure": {"cell": {"a": 6.164, "b": 8.56, "c": 7.05, "beta": 108.24}, "sites": [["Na", "2i", 0, 0.2505, 0], ["Sr", "1c", 0, 0, 0.5], ["Mn", "1f", 0, 0.5, 0.5], ["Br", "2m", 0.2847, 0, 0.2182], ["Br", "2n", 0.2322, 0.5, 0.2736], ["Br", "4o", 0.2551, 0.293, 0.7122]], "relaxed_in": "r²SCAN+U+rVV10 (U = 1.7 eV on Mn)", "starting_structure": "a calculated one from the Alexandria database"}, "values": {"filled_shells": {"Mn 3d": {"electrons_per_atom": 5.1, "centre_eV": -4.32, "lower_mark_eV": -4.8, "upper_mark_eV": -2.3}, "Br 4p": {"electrons_per_atom": 5.5, "centre_eV": -1.71, "lower_mark_eV": -3.5, "upper_mark_eV": -0.6}}, "shares_within_0.3_eV_of_the_valence_band_top_percent": {"Br 4p": 98, "Mn 3d": 1, "Sr 4d": 1, "the rest": 1}, "shares_within_0.3_eV_of_the_conduction_band_bottom_percent": {"Br 4p": 77, "Mn 3d": 21, "Sr 4d": 1, "the rest": 2}, "shares_of_the_highest_filled_state_percent": {"Br 4p": 99, "the rest": 1}, "shares_of_the_lowest_empty_state_percent": {"Br 4p": 75, "Mn 3d": 21, "Sr 4d": 1, "the rest": 2}, "other_spins_edge_below_the_valence_band_top_eV": 0.12, "other_spins_edge_above_the_conduction_band_bottom_eV": 2.49, "top_and_bottom_have_opposite_spins": false}, "ground_state": {"method": "r²SCAN+U+rVV10", "program": "our DFT code", "energy_above_hull_meV_per_atom": 109, "magnetic_order": "ferromagnetic", "kind_of_order_is_decided_in_this_method": false}, "notes_on_the_results": {"notes": ["The remaining notes are on the crystal's structure and ground state.", "The magnetic order is undecided, since the lowest states are too close to rank with confidence.", "The gap depends on the order: in r²SCAN+U+rVV10 and on the same k-points, another state, with opposed spins and no net moment, has a gap that is 0.12 eV wider.", "The electrons with a U may settle in several states, and this is the lowest that a search found in this cell."]}, "run_times": {"this_property": ["Our DFT code, r²SCAN+U+rVV10 single point with density of states, 2 runs (12 atoms, 100 k-points, 630-point k-mesh for the density of states, spin-polarised): 1.8 to 2.1 min each on 16 vCPUs (Intel Xeon).", "Of these, the runs added for the analysis of the shells (methods run: r²SCAN+U+rVV10) used 28 vCPU-minutes.", "Of these, the runs added for the analysis of the band edges (methods run: r²SCAN+U+rVV10) used 34 vCPU-minutes.", "A calculation may also rest on runs that weren't added for it."]}}